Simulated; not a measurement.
{"formula": "Nd2CoMnO6", "space_group": "P2_1/c", "property": "lattice thermal conductivity", "of": {"temperature_K": 300}, "method": {"name": "the phonons' Boltzmann equation with three-phonon, four-phonon and isotope scattering but none by spins, and wave-like tunnelling between branches, on forces from r²SCAN+U", "program": "Our DFT code, phono3py 4.13 and FourPhonon 1.3, with our own scripts for the force constants", "known_error": "In our test of r²SCAN near 300 K on 44 crystals that are bonded in three dimensions, it lay typically 13% above single crystals' measured values and 50% above polycrystals', and one in ten was off by a factor of 2. None of those was a metal or a magnet, or held hydrogen."}, "notes": ["The crystal is taken as perfectly ordered, and any mixing of its elements on one kind of site, as in a solid solution, would usually lower the conductivity, and greatly if their masses differ widely.", "The conductivity is a mean over directions, for the perfect lattice as it is at 0 K, whether or not that survives to this temperature.", "The force constants were fitted to the forces in 70 randomly displaced supercells, with Born charges found by perturbation theory in our DFT code with PBEsol+U, on the crystal as relaxed in that, with a U of 3.32 eV on Co and 3.9 eV on Mn.", "The forces are those of the ferromagnetic state that was calculated, at 0 K. Heat that the spins carry is left out, and so is their scattering of phonons. That scattering would lower the lattice's part, above all where the spins are disordered. In our test at 300 K, MnF₂, MnO and MnTe, and NiO and Fe₂O₃ with a U, came out at 0.7 to 1.4 times their measured conductivities, but Cr₂O₃ at 3.4 times.", "The strongest bonds set the cubic forces' share, which says little of a loosely held atom.", "The carriers' medians are weighted by the heat that each mode carries, and that of the free path needn't be the product of the other two. These medians follow whichever modes still carry the heat, so more scattering can raise them.", "Branches are counted from the lowest at each wavevector.", "The phonons' mesh has 315 wavevectors, and a listed mode's share of the heat is that of all its equivalent wavevectors together. The modes nearest Γ also stand for the longer waves that the mesh misses, so their shares, and those of the lowest frequencies, depend on the mesh.", "Tunnelling between branches is in the conductivity, and is left out of the shares of the heat and of the medians.", "The 4f levels of Nd, which scatter phonons and hold heat in a real crystal, are left out.", "The heat capacity and the diffusivity too are the vibrations' alone.", "Wavevectors q are in the reciprocal axes of the conventional cell.", "Our tests of these vibrations against measurement had no crystal with a partly filled 4f shell in the core.", "The remaining notes are on the crystal's structure and ground state.", "Nd is calculated as trivalent, with its 4f electrons held in the core, so their moment and levels are left out. Its PAW file is pslibrary's, regenerated with an added f projector that was set by agreement with VASP.", "In our tests on oxides, the gap in r²SCAN with a U missed measured ones by 0.5 eV on average, and was about as often too wide as too narrow.", "r²SCAN+U can choose the wrong magnetic order, or give one to a crystal that really has none."], "structure": {"cell": {"a": 5.423, "b": 5.555, "c": 9.41, "beta": 125.07}, "sites": [["Nd", "4e", 0.2616, 0.0514, 0.7498], ["Co", "2a", 0, 0, 0], ["Mn", "2d", 0.5, 0, 0.5], ["O", "4e", 0.1773, 0.0195, 0.2594], ["O", "4e", 0.2617, 0.7007, 0.0423], ["O", "4e", 0.3471, 0.2198, 0.0451]], "relaxed_in": "r²SCAN+U (U = 2.3 eV on Co and 1.7 eV on Mn)", "starting_structure": "a calculated one from the Materials Project"}, "values": {"conductivity_W_per_m_K": 5.8, "conductivity_by_axis_W_per_m_K": {"a": 6.2, "b": 4.8, "c": 6.6}, "principal_conductivities_W_per_m_K": [4.8, 5.9, 6.6], "isotopically_pure_conductivity_W_per_m_K": 5.8, "conductivity_in_100_nm_grains_W_per_m_K": 3.6, "conductivity_by_axis_within_one_100_nm_grain_W_per_m_K": {"a": 3.8, "b": 3.2, "c": 4.0}, "frequency_below_which_heat_is_carried_in_100_nm_grains_cm-1": {"50%": 71, "90%": 242}, "percent_of_heat_by_the_lowest_three_branches_in_100_nm_grains": 69, "lattice_thermal_diffusivity_mm2_per_s": 2.1, "isochoric_heat_capacity_MJ_per_m3_K": 2.83, "heat_carriers": {"median_free_path_nm": 66, "median_speed_km_per_s": 3.1, "median_lifetime_ps": 16, "percent_of_heat_capacity_that_carries_half_the_heat": 0.44}, "frequency_below_which_heat_is_carried_cm-1": {"50%": 55, "90%": 188}, "percent_of_heat_by_frequency_cm-1": {"0 to 50": 30, "50 to 100": 54, "100 to 150": 5, "150 to 200": 2, "200 to 250": 3, "250 to 300": 2, "over 300": 4}, "percent_of_heat_by_branch": {"1": 24, "2": 29, "3": 27, "4": 2, "5": 2, "6": 1, "7 to 60": 14}, "modes_that_carry_the_most_heat": [{"branch": 3, "at": "q = (1/9, 0, −1/5)", "equivalent_wavevectors": 2, "frequency_cm-1": 50, "speed_km_per_s": 6.1, "lifetime_ps": 39, "percent_of_heat": 5.1}, {"branch": 3, "at": "q = (1/9, 0, 0)", "equivalent_wavevectors": 2, "frequency_cm-1": 52, "speed_km_per_s": 5.9, "lifetime_ps": 30, "percent_of_heat": 3.8}, {"branch": 2, "at": "q = (0, 0, 1/5)", "equivalent_wavevectors": 2, "frequency_cm-1": 33, "speed_km_per_s": 3.6, "lifetime_ps": 62, "percent_of_heat": 3.0}, {"branch": 3, "at": "q = (1/9, 1/7, 0)", "equivalent_wavevectors": 4, "frequency_cm-1": 71, "speed_km_per_s": 5.3, "lifetime_ps": 16, "percent_of_heat": 2.9}, {"branch": 3, "at": "q = (0, 1/7, 1/5)", "equivalent_wavevectors": 4, "frequency_cm-1": 72, "speed_km_per_s": 5.0, "lifetime_ps": 18, "percent_of_heat": 2.9}, {"branch": 3, "at": "q = (1/9, 1/7, −1/5)", "equivalent_wavevectors": 4, "frequency_cm-1": 68, "speed_km_per_s": 5.2, "lifetime_ps": 16, "percent_of_heat": 2.8}, {"branch": 3, "at": "q = (0, 0, 1/5)", "equivalent_wavevectors": 2, "frequency_cm-1": 54, "speed_km_per_s": 6.0, "lifetime_ps": 20, "percent_of_heat": 2.7}, {"branch": 2, "at": "q = (0, 1/7, 0)", "equivalent_wavevectors": 2, "frequency_cm-1": 32, "speed_km_per_s": 3.6, "lifetime_ps": 50, "percent_of_heat": 2.7}], "heat_capacity_weighted_anharmonic_linewidth_percent_of_frequency": 2.1, "cubic_forces_at_classical_thermal_displacements_percent_of_harmonic": 15, "four_phonon_percent_of_heat_carrying_phonons_scattering": 4, "tunnelling_percent_of_conductivity": 7}, "ground_state": {"method": "r²SCAN+U", "program": "our DFT code", "energy_above_hull_meV_per_atom": 0, "magnetic_order_without_4f_moments": "ferromagnetic"}, "notes_on_the_results": {"notes": ["The direction of the lowest principal value lies along b.", "The conductivity would be 4% higher without four-phonon scattering, and unchanged in the relaxation-time approximation.", "Our own correction for the longest sound waves, which phono3py's mesh samples poorly, gives 18% of the conductivity.", "The grains' walls are taken to scatter every phonon. The conductivity in grains includes 0.40 W/(m K) of tunnelling, which was calculated again with the walls' scattering added to the modes' widths. The values by axis within one grain include tunnelling.", "Tunnelling isn't calculated again for the mean values without four-phonon scattering and with one isotope of each element, but is held at 0.40 W/(m K).", "By the fitted force constants, the lowest optical mode at Γ is 91 cm⁻¹, with 89% of its kinetic energy on Nd; and the lowest mode of the waves that double the cell, at q = (0, 0, 1/2), is 67 cm⁻¹, moving the atoms mostly along a, with 69% of its kinetic energy on Nd and 15% on O. A mode can be low because its atoms are heavy, so these shares needn't show which atom is held most loosely.", "A separate calculation of its harmonic spectrum, by frozen waves, found no imaginary mode at its own wavevectors."]}, "run_times": {"this_property": ["Drawing of randomly displaced supercells: 2 s on 4 vCPUs (AMD EPYC).", "Our DFT code, r²SCAN+U single point, 74 runs (spin-polarised): from 35 s (60 atoms, 12 k-points) to 3.8 min (100 atoms, 2×2×2 k-mesh) on 16 vCPUs, summing to 1.8 h.", "Our DFT code, PBEsol+U single point, 4 runs (20 atoms, spin-polarised): from 12 s (24 k-points, light settings) to 2.7 min (36 k-points) on 4 vCPUs (AMD EPYC), summing to 3.5 min.", "Our DFT code, PBEsol+U single point (20 atoms, 200 k-points, spin-polarised): 32 s on 16 vCPUs (AMD EPYC).", "Our DFT code, PBEsol+U search for the lowest filling of the orbitals, 2 runs (20 atoms, 12 k-points, spin-polarised, light settings): 12 s to 2.6 min each on 4 vCPUs.", "Our DFT code, PBEsol+U relaxation (20 atoms, 36 k-points, spin-polarised, 7 steps): 62 s on 16 vCPUs (AMD EPYC).", "Our DFT code, PBEsol+U single point with band energies, 4 runs (20 atoms, 200 k-points, spin-polarised): from 30 s (bands at 9 k-points) to 41 s (bands at 30 k-points) on 16 vCPUs, summing to 2.4 min.", "Our DFT code, PBEsol+U DFPT permittivity and Born charges with their ground state (20 atoms, 96 k-points, 800-point k-mesh for the field's response in a reduced basis, spin-polarised): 7.7 min on 32 vCPUs (AMD EPYC).", "phono3py and FourPhonon, phonon Boltzmann transport with three-phonon scattering and randomly sampled four-phonon processes, after a fit of force constants to given forces (20 atoms, 315 three-phonon q-points): 7.2 min on 16 vCPUs (AMD EPYC).", "Together these used 37 vCPU-hours."]}}